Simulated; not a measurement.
{"film": "amorphous ZnSnO₃", "gas": "Ne", "method": "Plane-wave PAW DFT in VASP 6.6.1, at Γ, in fixed periodic cells with one neutral molecule or atom of the gas. The learned potential PET-MAD-S 1.6, with D3, proposed the sites and paths, and chose the optimiser's steps. Any structure here was then relaxed on r²SCAN+rVV10's own forces, with a cutoff of 400 eV and VASP's standard PAW datasets for most non-metals. Those settings also gave the vibrations, and leave multiple bonds such as N₂'s about 1% too long. Energies are single points at those structures, with more accurate datasets and a cutoff of 600 eV, in r²SCAN+rVV10, rev-vdW-DF2, PBE0-D3(BJ) and r²SCAN. The last lacks long-range dispersion, and any of them may prefer another site or path than the first's. Spin is assumed to be absent. Energies have no zero-point or thermal term, unless they say so.", "cells": "The film is modelled by 6 periodic cells, with no surface, which were chosen from 8 for a low energy and a wide gap. First the learned potential PET-MAD-S 1.6 quenched them from the melt at a median of about 60 K/ps, with springs to keep hot anions from pairing. r²SCAN, in an earlier build of our DFT code, then aged each by keeping whichever of over 100 local disturbances lowered it, and r²SCAN+rVV10 relaxed it to zero stress. This case tried 5 of them, with their atoms relaxed again in VASP.", "check_against_measurements": "This case has no verdict of its own. r²SCAN+rVV10's medians, with zero-point energy, were compared with measurements by marks that were set beforehand. For He, Ne, H₂, O₂, Ar and N₂ in plain, melt-quenched amorphous SiO₂ they're 0.07 eV from silica glass's heats of solution on average, and five bind too strongly. That passes the mark of 0.1 eV, but is 64% of their mean size, so it shows little more than that they're small. SiO₂ of ordinary density that was built by bond switching does the same.", "known_errors": "These are in r²SCAN+rVV10, with percentages of the values' mean size. A case's cells scatter by 0.12 eV (33%) on average, as a standard deviation, so a median of five is itself rough. In cells of 22 films, nearly all of light elements, eight k-points, relaxing at the final settings, or single points in a second code (our DFT code) each moved the value by at most 0.006 eV (under 2%) on average, as did eight copies of the cell with one molecule, in the learned potential. A harder search from another seed found a site more than 0.05 eV lower in 1 of 30 cells, by 0.38 eV (57% of that one).", "film_alone": {"atoms_in_a_cell": {"O": 63, "Sn": 21, "Zn": 21}, "density_g_per_cm3": 6.34, "median_gap_at_Γ_eV": {"r²SCAN+rVV10": 1.23, "rev-vdW-DF2": 0.78, "PBE0-D3(BJ)": 3.14, "r²SCAN": 1.27}}, "definitions": "A cell's energy of solution is that of moving one molecule or atom from the vacuum to the lowest site found in that cell, and is negative where it binds. The gas has to stay whole, with no new covalent bond, though it may bind to a metal's ion, and H₂O, NH₃, HF and H₂ to any cation. The potential relaxed it from dozens of starts in each cell, and r²SCAN+rVV10 from the lowest few of those. A real film also has rare sites that cells so small lack, which could hold the first of a gas more tightly. The gas's vibrations are harmonic, with the film held. One whose force constant is negative or under 0.05 eV/Å² is listed as soft, and is raised to that wherever it's used. The film's strain energy is that of its atoms as they stand, with the gas taken away, minus the relaxed film's. Two of the film's atoms count as bonded up to 0.33 Å beyond their covalent radii's sum, but not a metal to a metal, Si or Ge, nor two cations that only share an edge. A bond is listed as broken or made only if their distance also changes by more than 0.5 Å.", "cells_with_a_value": 3, "doubts": ["Some of these results are doubtful; see the notes after them."], "median_energy_of_solution_eV": {"r²SCAN+rVV10": 0.45, "rev-vdW-DF2": 0.7, "PBE0-D3(BJ)": 0.65, "r²SCAN": 0.61}, "methods_with_dispersion_agree": {"on_the_sign": true, "spread_eV": 0.25, "as_a_percent_of_r²SCAN+rVV10's": 56}, "r²SCAN+rVV10's_median_with_the_gas's_zero-point_energy_eV": 0.49, "by_cell": {"cell 2": {"energy_above_the_free_gas_eV": {"r²SCAN+rVV10": 0.24, "rev-vdW-DF2": 0.42, "PBE0-D3(BJ)": 0.48, "r²SCAN": 0.41}, "r²SCAN+rVV10": {"zero-point_energy_above_the_free_gas's_eV": 0.04, "gas's_wavenumbers_per_cm": [150, 190, 240], "nearest_contacts_Å": "Ne···O 2.53, Ne···O 2.61, Ne···O 2.66, Ne···O 2.68, Ne···O 2.70, Ne···O 2.77", "gas's_Bader_charge": -0.05, "from_its_centre_to_the_untouched_film's_nearest_atom_Å": 2.44, "film's_largest_move_Å": "Zn 0.42", "film's_strain_energy_eV": 0.07, "film's_bonds_changed": "none", "film's_atoms_within_4_Å_of_that_centre": "O -0.18 2.52 0.08; O 2.45 0.83 -0.31; O -1.33 -2.30 -0.02; O 1.04 -1.52 1.95; O -2.35 0.63 -1.17; O -2.16 -0.40 1.69; Zn -0.83 -1.88 1.88; Zn -0.05 -2.37 -1.47; O 1.88 -1.93 -1.07; Zn -1.08 0.47 -2.68; O 0.76 1.33 -2.52; O 0.85 1.31 2.52; Sn 2.11 -0.10 -2.11; Sn 1.65 2.35 1.01; Sn -2.91 -1.03 -0.12; O 0.22 -1.04 -2.93; Sn 0.37 3.12 -1.76; Sn 2.46 -2.49 0.91; Sn 1.42 -0.28 3.61"}}, "cell 3": {"energy_above_the_free_gas_eV": {"r²SCAN+rVV10": 0.53, "rev-vdW-DF2": 0.8, "PBE0-D3(BJ)": 0.72, "r²SCAN": 0.69}, "r²SCAN+rVV10": {"zero-point_energy_above_the_free_gas's_eV": 0.04, "gas's_wavenumbers_per_cm": [140, 200, 280], "nearest_contacts_Å": "Ne···O 2.47, Ne···O 2.48, Ne···O 2.58, Ne···O 2.63, Ne···Zn 2.66, Ne···O 2.69", "gas's_Bader_charge": -0.06, "from_its_centre_to_the_untouched_film's_nearest_atom_Å": 2.23, "film's_largest_move_Å": "O 0.26", "film's_strain_energy_eV": 0.15, "film's_bonds_changed": "none", "film's_atoms_within_4_Å_of_that_centre": "O 0.42 1.64 -1.80; O -0.75 0.25 2.35; O 0.87 -1.35 -2.01; O -0.21 -2.55 0.59; Zn 2.28 -1.26 -0.56; O 1.67 -0.81 1.94; O -2.25 1.49 -0.59; Zn -1.83 -2.09 -0.58; Sn -0.36 0.00 -2.84; O 1.25 2.36 1.13; Zn 1.20 1.04 2.51; Sn -2.50 0.84 1.38; Sn -0.12 -1.73 2.44; O 2.95 0.53 -0.63; O -2.89 -0.95 0.56; Sn 2.04 2.30 -0.74; O -1.98 -1.15 -2.30; Sn -1.26 2.83 -1.76; Zn -0.39 3.32 1.32; Zn -3.47 0.24 -1.60; O -1.77 1.48 -3.18"}}, "cell 4": {"energy_above_the_free_gas_eV": {"r²SCAN+rVV10": 0.45, "rev-vdW-DF2": 0.7, "PBE0-D3(BJ)": 0.65, "r²SCAN": 0.61}, "r²SCAN+rVV10": {"zero-point_energy_above_the_free_gas's_eV": 0.04, "gas's_wavenumbers_per_cm": [130, 190, 280], "nearest_contacts_Å": "Ne···O 2.41, Ne···O 2.48, Ne···O 2.56, Ne···O 2.60, Ne···Sn 2.64, Ne···O 2.71", "gas's_Bader_charge": -0.05, "from_its_centre_to_the_untouched_film's_nearest_atom_Å": 2.29, "film's_largest_move_Å": "O 0.20", "film's_strain_energy_eV": 0.12, "film's_bonds_changed": "none", "film's_atoms_within_4_Å_of_that_centre": "O 1.68 -1.25 -1.19; O -1.15 1.82 -1.23; O -1.06 -2.07 1.07; O 0.16 1.50 2.12; Sn -1.19 2.20 0.84; O 1.67 -1.22 1.75; O -2.19 0.59 1.57; Sn 1.06 -2.58 0.34; O -1.66 -1.23 -1.90; Zn 0.23 -1.62 -2.46; Zn 2.77 0.34 1.11; O 2.42 1.98 0.13; Sn -2.11 0.57 -2.67; Zn -0.85 0.38 3.33; O -0.20 -3.30 -1.09; Sn -2.16 -2.73 -0.60; O -0.26 0.26 -3.56; Sn 0.31 3.28 -1.73; O 1.67 2.04 -2.62; Zn -2.89 -1.22 2.02; O -0.29 3.87 0.17; O -3.59 -1.52 0.18"}}}, "notes_on_the_results": {"doubts": ["There is no value in cells 1 and 5. The film's own relaxation didn't converge.", "At cell 2's lowest site, the film's relaxation with the gas taken out failed, so that energy may include a settling of the film's own.", "In cell 3, 1 of r²SCAN+rVV10's relaxations to a site didn't converge, so a lower site may have been missed."]}, "run_times": ["r²SCAN+rVV10 relaxation and vibrations of the free gas, in VASP (1 atoms): 50 s on 16 vCPUs (AMD EPYC).", "single points in r²SCAN+rVV10, then rev-vdW-DF2, then r²SCAN, then PBE0-D3(BJ), in VASP, 10 runs (1 to 106 atoms): 209 to 13,337 s each on 16 vCPUs (AMD EPYC, Intel Xeon).", "a relaxation of the film alone, in VASP, with no result, 4 runs: 3,365 to 5,158 s each on 16 vCPUs (AMD EPYC, Intel Xeon).", "r²SCAN+rVV10 relaxation of the film alone, in VASP, 5 runs (105 atoms): 911 to 7,518 s each on 16 vCPUs (AMD EPYC, Intel Xeon).", "the search for sites and paths with the learned potential PET-MAD-S 1.6, 3 runs (106 atoms): 2,277 to 8,105 s each on 16 vCPUs (AMD EPYC, Intel Xeon).", "r²SCAN+rVV10 relaxation of the gas at a site, in VASP, 10 runs (106 atoms): 557 to 3,705 s each on 16 vCPUs (AMD EPYC, Intel Xeon).", "r²SCAN+rVV10 search for the saddle at a top, in VASP, 29 runs (106 atoms): 1,078 to 23,826 s each on 16 vCPUs (AMD EPYC, Intel Xeon).", "r²SCAN+rVV10 relaxations from both sides of the highest top, in VASP, 3 runs (106 atoms): 6,391 to 9,171 s each on 16 vCPUs (AMD EPYC).", "single points in r²SCAN+rVV10, in VASP, 6 runs (105 atoms): 503 to 1,031 s each on 16 vCPUs (AMD EPYC, Intel Xeon).", "r²SCAN+rVV10 vibrations of the gas in the held film, in VASP, 6 runs (106 atoms): 1,440 to 4,408 s each on 16 vCPUs (AMD EPYC, Intel Xeon)."]}